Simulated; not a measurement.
{"formula": "Cr2AlC", "space_group": "P6_3/mmc", "property": "a calculation that gave no result", "of": {"calculation": "a search for hops corrected by DFT", "settings": {"ion": "Al", "by": "interstitial", "directions": 1}}, "method": {"name": "a search for hops corrected by DFT, for the crystal as relaxed in r²SCAN", "program": "UPET 0.3.1, and the DFT code"}, "notes": ["The remaining notes are on the crystal's structure and ground state.", "r²SCAN can give a metal moments that are too large, or that the real one lacks, and can choose the wrong order."], "caution": "The crystal's structure or ground state is in some doubt; see the notes after the results.", "structure": {"cell": {"a": 2.852, "c": 12.795}, "sites": [["Cr", "4f", "1/3", "2/3", 0.5857], ["Al", "2c", "1/3", "2/3", 0.25], ["C", "2a", 0, 0, 0]], "relaxed_in": "r²SCAN", "starting_structure": "a calculated one from the Materials Project"}, "ground_state": {"method": "r²SCAN", "program": "dft", "energy_above_hull_meV_per_atom": 0, "magnetic_order": "antiferromagnetic"}, "notes_on_the_results": {"notes": ["No barrier is given for interstitial Al, since what the learned potential takes for a saddle is, in DFT, lower than the place that it leads from, so the true saddle wasn't found. The search ran in the learned potential PET-OMat, in a supercell of 96 atoms that repeats every 9.9 Å, with the crystal's lattice held. The interstitial is neutral, since the crystal is a metal. As the potential relaxes it, without DFT, the interstitial can rest in several forms. Form A is at (0.00, 0.00, 0.25), with 6 Cr at 2.66 Å, 2 C at 3.20 Å and 3 Al at 2.26 Å. Form B, which is 0.13 eV higher, is a pair of Al atoms 2.28 Å apart that share one Al site. In r²SCAN, with the potential's correction for the cell's size, form A is the lowest, and form B is 0.06 eV higher. Energies are counted from the interstitial's lowest form, and the potential's values, with the same correction for the cell's size, are in brackets. Those, and the lengths of the hops, come from structures that the potential relaxed and DFT didn't. The interstitial's hop calculated in r²SCAN is one from form A to form B, of 1.18 Å in the ab plane, with its saddle at −0.08 eV (0.13). The potential's own energies, on structures that it relaxed and DFT didn't, give 0.13 eV. Taken as they stand, DFT's give a path in the ab plane at 0.14 eV above the saddle that has sunk lowest, which includes −0.01 eV for the cell's size, from structures that the potential relaxed and DFT didn't. That figure fails a check, so it may be far off, and doesn't count as a value. In the supercell the potential has 0.12 eV for the saddle that limits its own easiest path, and on the same structures, with no atom moved, a second potential, MACE-MPA-0, has −0.07 eV.", "The remaining notes are on the crystal's structure and ground state.", "In its magnetic order, a distortion strains the crystal by up to 0.2% and shifts atoms by up to 0.04 Å, which is averaged out in the structure that is given."]}, "run_times": {"this_calculation": ["The learned potential PET-OMat, relaxations and nudged elastic bands for an interstitial's hops (97 atoms, at least 1 path, minima and saddles relaxed again with 289 atoms): 1.9 min on 16 vCPUs (AMD EPYC).", "The learned potential PET-OMat, finite-difference Hessian to precondition DFT's steps, 3 runs (97 atoms): 1.9 min each on 4 vCPUs (AMD EPYC), summing to 5.6 min.", "r²SCAN single point, 4 runs (97 atoms, 100 k-points, spin-polarised): 7.2 to 8.9 min each on 16 vCPUs (AMD EPYC), summing to 32 min.", "r²SCAN single point, 2 runs (97 atoms, 100 k-points, spin-polarised): 4.9 to 5.5 min each on 32 vCPUs (AMD EPYC).", "Together these used 15 vCPU-hours."]}}